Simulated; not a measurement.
{"formula": "Zr3Co", "space_group": "Cmcm", "property": "vacancy", "of": {"defect": "Zr vacancy", "site": ["Zr", "8f", 0, 0.3666, 0.0557], "charge": 0}, "method": {"name": "r²SCAN supercell, relaxed in a fixed cell", "program": "dft", "known_error": "In 25 pure metals the vacancy's energy was 0.3 eV from the measured one on average and up to 1.1 eV off; no alloy or metallic compound was checked, and of magnetic compounds only two oxides, whose O vacancies were 0.3 and 0.9 eV too high."}, "notes": ["It is in an antiferromagnetic supercell of 48 atoms that repeats every 9.6 Å.", "An element's sites are numbered in the order in which the structure lists them.", "The remaining notes are on the crystal's structure and ground state.", "r²SCAN puts the magnetic metals Cr, Fe and Co too low in energy beside many of their compounds, so one that has been made can seem unstable, most of all where that element is among its competing phases.", "r²SCAN can give a metal moments that are too large, or that the real one lacks, and can choose the wrong order."], "caution": "Some of these results are doubtful; see the notes after them.", "values": {"formation_energy_with_its_atom_put_in_its_element_eV": 2.98, "the_same_with_no_atom_moved_eV": 3.13, "element_as": "ω-Zr (space group P6/mmm, lower in r²SCAN than its usual form)", "change_of_net_moment_muB": 0.5}, "structure": {"cell": {"a": 3.201, "b": 10.823, "c": 9.206}, "sites": [["Zr", "4c", 0, 0.083, 0.25], ["Zr", "8f", 0, 0.3666, 0.0557], ["Co", "4c", 0, 0.7746, 0.25]], "relaxed_in": "r²SCAN", "starting_structure": "a measured one from the Crystallography Open Database"}, "ground_state": {"method": "r²SCAN", "program": "dft", "energy_above_hull_meV_per_atom": 24, "magnetic_order": "antiferromagnetic"}, "notes_on_the_results": {"notes": ["Of the sites that DFT relaxed, the cheapest is Zr2.", "Relaxing moves the nearest atoms: 2 Co by 0.15 Å inwards; 1 Zr by 0.06 Å inwards.", "A learned potential (PET-OMat) gave DFT its first guesses, and found no other low minimum by pushing the atoms around this vacancy. Also relaxed: Zr1, 0.25 eV higher (its largest move is Co's 0.12 Å). That comparison is only on the relaxation's coarser k-points.", "The crystal lies above a mixture that has elemental Zr, so Zr's chemical potential in it may be above the element's, which would raise the energy by as much.", "The remaining notes are on the crystal's structure and ground state.", "Learned potentials relaxed some other structures of this formula and put them higher, and DFT didn't calculate them, so one may still be lower."]}, "run_times": {"this_property": ["The learned potential PET-OMat, relaxations of a supercell with a vacancy (47 atoms, 2 defect positions): 20 s on 16 vCPUs (Intel Xeon).", "r²SCAN relaxation in a fixed cell, 3 runs (16 k-points, spin-polarised): from 2.3 min (47 atoms, 5 steps) to 3.9 min (47 atoms, 6 steps) on 16 vCPUs (AMD EPYC), summing to 8.6 min.", "r²SCAN single point, 4 runs (spin-polarised): from 65 s (16 atoms, 450 k-points) to 13 min (47 atoms, 150 k-points) on 16 vCPUs (AMD EPYC), summing to 17 min.", "r²SCAN single point (16 atoms, 48 k-points, spin-polarised): 32 s on 4 vCPUs (AMD EPYC).", "Together these used 7.0 vCPU-hours.", "Its runs, timed or not, include those on the perfect crystal, but not any shared ones behind its element's energy."]}}